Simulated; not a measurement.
{"formula": "Pt2FeGa", "space_group": "P4/mmm", "property": "relaxed structure and formation energy", "method": {"name": "r²SCAN", "program": "our DFT code", "known_error": "On magnetic metals in our tests, it missed measured formation enthalpies by 0.08 eV per atom and volumes by 2% on average. Its competing phases and elements may have used any of our builds. Put on one zero, their energies agreed within 0.13 meV per atom in nine of ten, but about one magnetic run in fifty ended in another state."}, "notes": ["A learned potential took the relaxation's first steps, and DFT finished it. No distortion of lower symmetry was looked for, except any that an order of spins or orbitals brings, so the crystal may be unstable against one.", "The values with spin–orbit coupling rest on a further run, with no atom moved and the spins started along c. All the others leave it out. In our tests on six compounds, our DFT code and VASP differed by 0.01 eV per atom on average in the coupling's effect on the formation energy.", "The hull is built from a list of measured and predicted phases of these elements, in the same method. Most of those were relaxed by a learned potential and then loosely by DFT, which in a few left the potential's cell as it was.", "In our tests the cohesive energies of 22 transition metals missed by 0.4 eV per atom on average, and a compound carries its elements' errors in proportion.", "The states at the Fermi level are averaged over about 0.1 eV.", "r²SCAN puts the magnetic metals Cr, Fe and Co too low in energy beside many of their compounds, so one that has been made can seem unstable, most of all where that element is among its competing phases. In our tests, the formation energies of CoSb, Co₂P, Zr₂Co, HfCo₂, FeGe, FeSi and Cr₃Si lay about 0.1 to 0.2 eV per atom above measured ones, but those of Pt's alloys with Cr or Fe (CrPt₃, FePt, FePt₃ and Fe₃Pt) lay about as far below.", "r²SCAN can give a metal moments that are too large, or that the real one lacks, and can choose the wrong order."], "values": {"formation_energy_eV_per_atom": -0.456, "energy_above_hull_meV_per_atom": 69, "cohesive_energy_eV_per_atom": 5.17, "band_gap_eV": 0.0, "states_at_fermi_level_per_eV_per_atom": 0.49, "unenhanced_sommerfeld_coefficient_mJ_per_K2_per_mol_of_atoms": 1.15, "density_g_per_cm3": 14.98, "volume_Å3_per_atom": 14.29, "magnetic_order": "antiferromagnetic", "kind_of_order_is_decided_in_this_method": true, "net_moment_μB_per_formula_unit": 0.0, "formation_energy_with_spin_orbit_eV_per_atom": -0.432, "band_gap_with_spin_orbit_eV": 0.0, "states_at_fermi_level_with_spin_orbit_per_eV_per_atom": 0.54, "dimensions_of_bonding": 3, "is_polar": false, "nearest_neighbours_Å": {"Pt–Fe": 2.7, "Pt–Ga": 2.7}, "neighbours": {"Pt": "4 Fe at 2.70 Å, 4 Ga at 2.70 Å and 4 Pt at 2.78 Å [cuboctahedron]", "Fe": "8 Pt at 2.70 Å and 4 Ga at 2.78 Å [cuboctahedron]", "Ga": "8 Pt at 2.70 Å and 4 Fe at 2.78 Å [cuboctahedron]"}, "shortest_distances_of_other_pairs_Å": {"Fe–Fe": 3.69, "Ga–Ga": 3.69}, "lowest_mixture_of_other_formulas": [{"formula": "FePt", "space_group": "P4/mmm", "share_of_atoms": 0.5, "formation_energy_eV_per_atom": -0.341, "structure_is_from": "the Materials Project"}, {"formula": "PtGa", "space_group": "P6_3/mmc", "share_of_atoms": 0.5, "formation_energy_eV_per_atom": -0.708, "structure_is_from": "Alexandria"}], "energy_above_that_mixture_meV_per_atom": 69}, "structure": {"cell": {"a": 3.937, "c": 3.687}, "sites": [["Pt", "2e", 0, 0.5, 0.5], ["Fe", "1a", 0, 0, 0], ["Ga", "1c", 0.5, 0.5, 0]], "relaxed_in": "r²SCAN", "before_relaxation": {"source": "a calculated one from the Open Quantum Materials Database", "space_group": "P4/mmm", "cell": {"a": 3.971, "c": 3.697}, "sites": [["Pt", "2e", 0, 0.5, 0.5], ["Fe", "1a", 0, 0, 0], ["Ga", "1c", 0.5, 0.5, 0]]}}, "repeats": [{"of": "relaxation and ground state", "report": ["VASP relaxed Pt₂FeGa again in r²SCAN, from our DFT code's structure but with its own starting spins, with VASP's own PAW files and energies of the elements. Our DFT code's values are in brackets.", "It has space group P4/mmm, with a = 3.963 Å (3.937 Å), c = 3.650 Å (3.687 Å).", "Formation energy: −0.467 eV per atom (−0.456).", "Volume: 14.33 Å³ per atom (14.29).", "Gap: 0.00 eV (0.00).", "Net moment: 0.00 μB per formula unit (0.00).", "Largest site moment: 3.25 μB (3.18).", "Magnetism: antiferromagnetic, with no net moment. Spins are opposed in all of the Fe–Fe pairs at 3.65 Å and in none at 3.96 Å. The spins form alternating (001) layers, 3.7 Å apart. The moments within atomic spheres, whose radii are about 0.4 of each atom's shortest bond and so grow with it, are Fe ±3.25 μB.", "This is the lowest state found from seven collinear starts. On the structure relaxed from parallel spins, rougher runs with fewer k-points give the states these energies in meV per Fe, by the share of Fe–Fe pairs that are opposed: this order (all at 3.67 Å and none at 3.95 Å), −88; none at 3.67 Å and all at 3.95 Å, −34; all at 3.67 Å and half at 3.95 Å, −18.4; none at 3.67 Å and half at 3.95 Å, −0.4; parallel, 0. With each relaxed and with the full k-points, this state lies 80 meV per Fe below parallel spins. The list leaves out further states, from +3.6 up."], "run_times": {"this_calculation": ["The learned potential PET-OMat, finite-difference Hessian to precondition DFT's relaxation, 5 runs: from 10 s (8 atoms) to 16 s (4 atoms) on 4 vCPUs, summing to 60 s."]}}], "notes_on_the_results": {"notes": ["The formation energy is relative to fcc Pt, ferromagnetic bcc Fe and α-Ga.", "Another structure of this formula, one built by analogy in space group Fm-3m, lies 51 meV per atom above the crystal."]}, "run_times": {"relaxation_and_ground_state": ["The learned potential PET-OMat, first guess at the structure, which DFT may not use (4 atoms): 13 s on 4 vCPUs (AMD EPYC).", "Our DFT code, r²SCAN single point, 8 runs: from 7 s (4 atoms, 150 k-points, spin-polarised) to 39 s (8 atoms, 384 k-points, spin-polarised, light settings) on 4 vCPUs (Intel Xeon), summing to 2.7 min.", "Our DFT code, r²SCAN single point, 2 runs (8 atoms, 1,800 k-points, spin-polarised): 23 s each on 16 vCPUs.", "Our DFT code, r²SCAN relaxation (4 atoms, 640 k-points, spin-polarised, 5 steps): 22 s on 4 vCPUs (Intel Xeon).", "Our DFT code, r²SCAN relaxation, 4 runs (spin-polarised): from 10 s to 24 s (both of those: 8 atoms, 320 k-points, 5 steps) on 16 vCPUs, summing to 69 s.", "Our DFT code, r²SCAN single point with band energies (8 atoms, 1,800 k-points, bands at 194 k-points, spin-polarised): 19 s on 16 vCPUs (AMD EPYC).", "Our DFT code, r²SCAN single point with density of states (8 atoms, 250 k-points, 2,000-point k-mesh for the density of states, spin-polarised): 17 s on 16 vCPUs (Intel Xeon).", "Our DFT code, r²SCAN+SOC single point with density of states (8 atoms, 250 k-points, 2,000-point k-mesh for the density of states): 44 s on 16 vCPUs (Intel Xeon).", "Together these used 65 vCPU-minutes."]}}